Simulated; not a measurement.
{"material": "amorphous Si₅₆Al₄₄ oxynitride with 9% N", "family": "silicate glasses and oxynitrides", "design": {"base": "Al", "second": "Si", "second_percent": 56, "third": null, "third_percent": 0, "fourth": null, "fourth_percent": 0, "nitrogen": 9}, "nominal_atomic_percent": {"Al": 16.28, "N": 5.67, "O": 57.34, "Si": 20.72}, "method": "One cell of this glass, which learned potentials quenched from the melt and DFT then relaxed. One cell's values scatter about the glass's. Springs kept the hot anions from pairing. So fast a quench leaves more disorder than a real glass has, and the composition may really crystallise or unmix. VASP then calculated the cells in r²SCAN+rVV10 at one k-point, without spin. A cell counts as relaxed if no force is over 0.15 eV/Å. A learned potential proposes how the ions follow a strain or a field, and directions in which it slides are pinned. That can leave one cell's modulus a fifth too high. The moduli are Voigt's averages, an upper bound. Neighbours are counted within 1.32 times the cation's usual distance to its three nearest anions, and their means are over the cations. The mean bond length averages each kind of bond's median. The formation energy is from the elements' crystals and molecules, whose runs had their own cutoff and k-meshes, with no correction. The electrons' responses are plain r²SCAN's. The spectrum is of independent electrons on a finer mesh, with the empty bands raised by HSE06's shift. Tauc's line is fitted where α is 30,000 to 200,000 per cm, and no gap is given where it ends well below the cells' lowest transitions. The index is at 633 nm, from ε∞ in a finite field, with that spectrum's dispersion.", "check_against_measurements": {"summary": "Against measurements on dense films and bulk glasses of oxides and oxynitrides, this method's mean error, and its root-mean-square error in a change, were: density 1% low and 5% (45 cases); Young's modulus 18% low and 21% (29 cases); index 1% high and 3% (34 cases); dielectric constant κ 3% low and 37% (76 cases); Tauc gap 13% low and 23% (31 cases, and 1 with no value). Over amorphous materials of all sorts, they were 1% high and 2% for 50 bond lengths, and 1% high and 13% for 53 coordination numbers. No formation energy or thermal conductivity was compared.", "properties": {"density": {"bar": "met", "least_change_taken_as_resolved": "12%"}, "Young's modulus": {"bar": "missed, with an error in a change of 21% (23% among films), against a bar of 11% and 64% for predicting no change", "least_change_taken_as_resolved": "26%"}, "refractive index": {"bar": "missed, with an error in a change of 4.1% among films, against a bar of 3.5% and 19% for predicting no change", "least_change_taken_as_resolved": "7%"}, "dielectric constant κ": {"bar": "missed, with an error in a change of 37% (45% among films), against a bar of 15% and 90% for predicting no change", "least_change_taken_as_resolved": "57%"}, "Tauc gap": {"bar": "missed, with an error in a change of 23%, against a bar of 9% and 39% for predicting no change", "least_change_taken_as_resolved": "26%"}, "mean bond length": {"bar": "missed, with an error in a change of 2.7% among films, against a bar of 2% and 22% for predicting no change", "least_change_taken_as_resolved": "4%"}, "mean coordination number": {"bar": "missed, with an error in a change of 13% (15% among films), against a bar of 10% and 69% for predicting no change", "least_change_taken_as_resolved": "17%"}}}, "atoms_in_the_cell": {"Al": 16, "N": 6, "O": 57, "Si": 21}, "density_g_per_cm3": 2.687, "youngs_modulus_gpa": 101.874, "mean_coordination": 4.054, "mean_bond_length_angstrom": 1.708, "formation_energy_ev_per_atom": -2.846, "static_dielectric_constant": 5.71, "refractive_index": 1.608, "tauc_gap_ev": 6.088, "bulk_modulus_gpa": 65.178, "shear_modulus_gpa": 41.095, "electronic_dielectric_constant": 2.548, "hse06_gap_between_levels_at_gamma_ev": 5.138, "failures": [], "structure_from_the_learned_potential": {"cubic_cell_side_angstrom": 10.793, "positions_angstrom": {"Al": [[8.951, 7.748, 1.449], [8.714, 6.473, 4.59], [6.152, 4.322, 9.907], [7.991, 6.672, 7.922], [3.618, 8.931, 6.684], [5.763, 8.396, 1.422], [0.377, 2.589, 9.925], [9.932, 0.478, 8.421], [10.286, 5.881, 9.9], [6.054, 7.49, 5.672], [4.575, 0.291, 8.022], [9.941, 3.893, 5.899], [8.977, 4.353, 0.788], [1.35, 0.535, 4.256], [9.496, 9.552, 3.256], [4.129, 0.975, 0.4]], "N": [[9.626, 9.492, 1.431], [9.801, 4.007, 9.888], [5.513, 9.178, 10.528], [2.111, 3.243, 9.832], [9.572, 3.628, 2.325], [4.443, 7.3, 6.507]], "O": [[3.253, 10.247, 0.272], [5.718, 0.517, 4.237], [9.028, 7.694, 3.308], [7.13, 2.62, 2.857], [8.344, 1.16, 1.139], [3.794, 9.537, 8.429], [9.048, 4.339, 7.276], [4.416, 4.538, 6.557], [2.211, 8.905, 5.697], [3.366, 2.286, 1.24], [1.172, 4.441, 3.477], [4.786, 3.625, 9.104], [8.169, 10.051, 10.033], [7.514, 5.248, 8.983], [1.126, 6.157, 10.133], [2.906, 5.794, 8.186], [1.409, 7.874, 8.178], [3.118, 4.96, 1.071], [5.779, 1.4, 0.758], [8.66, 1.154, 7.447], [8.916, 2.973, 4.885], [7.209, 8.017, 8.63], [0.748, 3.442, 6.241], [2.881, 2.404, 7.429], [3.959, 1.279, 9.363], [9.383, 6.148, 0.644], [6.33, 9.306, 2.728], [5.448, 5.643, 10.723], [10.245, 9.614, 8.167], [7.437, 2.774, 8.919], [4.163, 10.689, 6.309], [7.398, 7.89, 0.612], [1.014, 7.18, 3.948], [4.52, 7.24, 1.754], [6.267, 0.376, 8.228], [9.753, 6.922, 8.441], [10.221, 5.499, 5.062], [6.406, 9.136, 5.423], [3.191, 7.697, 10.096], [6.214, 2.438, 6.706], [7.312, 3.634, 0.505], [5.345, 4.829, 2.387], [7.879, 5.11, 3.563], [10.553, 8.028, 6.092], [0.946, 3.285, 1.134], [2.236, 5.714, 5.634], [6.056, 6.719, 4.12], [8.28, 10.425, 4.075], [0.326, 9.747, 4.082], [0.608, 1.792, 3.328], [3.025, 0.251, 3.909], [0.415, 1.773, 8.245], [4.119, 2.31, 5.133], [10.167, 0.885, 10.222], [1.237, 0.858, 5.962], [7.751, 6.736, 6.145], [6.071, 4.081, 4.78]], "Si": [[1.058, 5.654, 4.535], [6.174, 5.216, 3.676], [7.152, 1.598, 7.744], [3.431, 2.802, 8.918], [2.2, 6.839, 9.184], [1.353, 2.125, 6.905], [10.692, 8.178, 7.722], [8.377, 3.43, 3.478], [4.553, 5.728, 1.245], [6.712, 10.023, 4.109], [4.24, 0.718, 4.822], [9.117, 10.734, 0.403], [3.905, 9.146, 10.082], [7.06, 8.825, 10.003], [2.532, 3.51, 0.661], [0.378, 3.223, 2.678], [3.522, 5.884, 6.676], [5.162, 3.311, 5.837], [8.547, 3.948, 8.714], [0.903, 8.453, 4.964], [7.057, 2.122, 1.305]]}}, "structure_relaxed_by_dft": {"cubic_cell_side_angstrom": 10.763, "positions_angstrom": {"Al": [[8.922, 7.734, 1.449], [8.698, 6.457, 4.577], [6.131, 4.324, 9.892], [7.966, 6.644, 7.897], [3.606, 8.908, 6.666], [5.741, 8.393, 1.414], [0.382, 2.582, 9.929], [9.922, 0.481, 8.395], [10.252, 5.863, 9.878], [6.046, 7.486, 5.663], [4.548, 0.3, 7.993], [9.918, 3.874, 5.887], [8.938, 4.351, 0.802], [1.335, 0.518, 4.251], [9.479, 9.538, 3.241], [4.101, 0.963, 0.411]], "N": [[9.612, 9.463, 1.422], [9.773, 3.993, 9.875], [5.486, 9.167, 10.492], [2.112, 3.257, 9.797], [9.539, 3.611, 2.327], [4.441, 7.286, 6.503]], "O": [[3.214, 10.211, 0.274], [5.704, 0.534, 4.217], [9.003, 7.681, 3.305], [7.094, 2.608, 2.854], [8.323, 1.161, 1.135], [3.758, 9.521, 8.4], [9.029, 4.33, 7.264], [4.41, 4.521, 6.538], [2.203, 8.877, 5.68], [3.354, 2.29, 1.242], [1.187, 4.411, 3.46], [4.793, 3.616, 9.072], [8.145, 10.034, 9.995], [7.493, 5.228, 8.965], [1.12, 6.123, 10.113], [2.904, 5.746, 8.171], [1.414, 7.827, 8.142], [3.088, 4.966, 1.087], [5.753, 1.374, 0.768], [8.651, 1.149, 7.414], [8.88, 2.957, 4.888], [7.19, 7.995, 8.596], [0.759, 3.434, 6.227], [2.895, 2.369, 7.41], [3.957, 1.277, 9.354], [9.348, 6.138, 0.649], [6.325, 9.301, 2.714], [5.414, 5.647, 10.691], [10.244, 9.588, 8.15], [7.416, 2.75, 8.892], [4.15, 10.666, 6.28], [7.37, 7.88, 0.609], [1.02, 7.15, 3.918], [4.496, 7.246, 1.763], [6.244, 0.356, 8.195], [9.723, 6.902, 8.42], [10.197, 5.472, 5.039], [6.423, 9.126, 5.409], [3.191, 7.66, 10.065], [6.192, 2.416, 6.679], [7.276, 3.626, 0.505], [5.324, 4.828, 2.377], [7.862, 5.105, 3.547], [10.515, 7.992, 6.063], [0.931, 3.249, 1.118], [2.233, 5.699, 5.625], [6.035, 6.715, 4.113], [8.275, 10.44, 4.048], [0.327, 9.715, 4.069], [0.586, 1.771, 3.325], [3.008, 0.245, 3.879], [0.426, 1.776, 8.235], [4.093, 2.317, 5.094], [10.147, 0.887, 10.195], [1.231, 0.84, 5.955], [7.731, 6.706, 6.125], [6.069, 4.068, 4.76]], "Si": [[1.065, 5.627, 4.518], [6.16, 5.214, 3.664], [7.136, 1.577, 7.714], [3.433, 2.8, 8.897], [2.197, 6.797, 9.161], [1.359, 2.113, 6.893], [10.668, 8.146, 7.694], [8.343, 3.415, 3.479], [4.523, 5.735, 1.248], [6.711, 10.02, 4.095], [4.221, 0.721, 4.796], [9.099, 10.703, 0.401], [3.878, 9.12, 10.048], [7.031, 8.814, 9.963], [2.518, 3.513, 0.658], [0.37, 3.202, 2.668], [3.524, 5.87, 6.662], [5.149, 3.299, 5.809], [8.528, 3.923, 8.7], [0.903, 8.419, 4.939], [7.028, 2.109, 1.304]]}}, "run_times": ["melt and quench on the learned potential PET-MAD-S 1.6 (with VASP's single points, to correct its pressure), 6 runs (100 atoms): 3,446 to 6,799 s each on 4 vCPUs (AMD EPYC, Intel Xeon).", "r²SCAN+rVV10 relaxation in VASP, 6 runs (100 atoms): 187 to 398 s each on 16 vCPUs (AMD EPYC, Intel Xeon).", "r²SCAN response to a field in VASP, 4 runs (100 atoms): 569 to 1,020 s each on 16 vCPUs (AMD EPYC, Intel Xeon).", "r²SCAN+rVV10 force constants in VASP, 4 runs (100 atoms): 376 to 492 s each on 16 vCPUs (Intel Xeon).", "r²SCAN+rVV10 elastic constants in VASP, 6 runs (100 atoms): 799 to 1,158 s each on 16 vCPUs (AMD EPYC, Intel Xeon).", "HSE06 levels in VASP, 4 runs (100 atoms): 97 to 143 s each on 16 vCPUs (AMD EPYC).", "r²SCAN optical spectrum in VASP, 4 runs (100 atoms): 344 to 546 s each on 16 vCPUs (AMD EPYC)."]}